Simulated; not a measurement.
{"kind": "the pinning of a ferroelectric domain wall by a point defect", "material": "AlN", "phase": "wurtzite (P6₃mc), whose non-polar parent has flat hexagonal layers. That phase is assumed, and needn't be the stable one, nor switch in practice", "condition": "a bulk crystal strained across its polar axis, by −2% in both directions, with c relaxed, as in a film", "wall": "180° wall on (21-30), an IDB* with a kink every 2½ cells, whose step moves those kinks", "defect": "C in place of N, with a charge of −1", "site": "at (0.667, 0.333, 0) of the non-polar parent's cell", "method": "Plane-wave PAW DFT at 0 K, with no applied field and no zero-point energy, in our DFT code, whose builds are named with the runs below. The main method is r²SCAN+rVV10, on whose forces the structures were relaxed. The periodic cell has 216 sites and two walls, and is 27 Å long. Its vectors are held at the clean cell's, midway through a step. The defect repeats every 8.0 Å along the wall, one to 81 Å², and every energy is for that area. A uniform background balances its charge, with no correction. Its images make a charged sheet, whose field can attract a wall that is more polarisable than a domain. One wall was put at 8 places, 1.0 Å apart. At each, the defect began on its own site, wherever the switching had carried that, and its diffusion wasn't searched. Deep in a domain the defect lies 8.3 Å or more from either wall. Each time DFT relaxed it, the learned potential PET-MAD then relaxed 11 shaken copies, and DFT tried the lowest other forms that it found, and those from the wall's other places, if any. A wall's stated distance leaves out any slide or lean of under a fifth of a step. At its lowest place, the host's moves and any empty site count from a clean cell whose wall lies only about there, which can shift them by 0.1 Å or more. A climbing elastic band joins each place to the next. It began on the clean wall's path, and on another too where PET-MAD found a lower one from other orders of the moving rows. The values in r²SCAN, PBEsol, LDA and HSE06 are single points on the main method's structures, stretched to each one's own lattice, which tend to agree better than separate relaxations would. Our DFT code's energies are on a shifted 2×2×1 k-mesh, at a cutoff of 540 eV (510 in HSE06). Its search for lower electronic states was on for each of those points, which were closed shells, without spin.", "numerical_checks": "For 55 cases in AlN, GaN and ZnO, a cell of 1.5 or 2 times the area, with longer columns, changed 54 bindings by 0.012 eV on average (7% of their mean size, and 0.15 eV at most, though some under 0.04 eV rose by half or more), and one by 0.22 eV, or 46% (GaN's N vacancy with a charge of +3, which took another form in the wider cell). But the barrier through the defect, less the clean wall's, fell in 46 of the 47 that have one, on average by about 100% of its mean size, and in nine enough to change its sign. For three defects in PbTiO₃, at 2.25 times the area, those two changes were 27% and 87%. For six at HfO₂'s Pbca wall, at twice the area, they were 7% and 104%, and for a charged vacancy the second changed sign. At another of HfO₂'s (010) walls three bindings fell by 8 to 38%, most for a charged vacancy that had held the wall partway through a step. So barriers, and such bindings, hold only for the cell that is named. Other walls of fluorites, and the niobates, hadn't been compared so. In 16 cases VASP's bindings on the same structures differed by 4% on average. Three times as many shaken copies changed none of 15 defects in AlN, HfO₂ and PbTiO₃ by over 1 meV, but shakes can miss a lower form altogether. Only fluorites can have had such starts, and the method says if they did. ", "series": ["The 180° wall on (21-30), an IDB* with a kink every 2½ cells, whose step moves those kinks, in AlN, a bulk crystal strained across its polar axis, by −2% in both directions, with c relaxed, as in a film, with a defect at (0.667, 0.333, 0) of the non-polar parent's cell, in a supercell of 216 sites, changing the defect", "The 180° wall on (21-30), an IDB* with a kink every 2½ cells, whose step moves those kinks, in AlN, with C in place of N, with a charge of −1, at (0.667, 0.333, 0) of the non-polar parent's cell, changing the biaxial strain"], "lab_check": "No measured barrier or binding energy was found, nor any directly measured wall energy, so those are unchecked. The main method met five of six marks on walls' structure and gap, which were set beforehand. At GaN's (10-10) wall one domain's Ga layers lie 7.5 pm along c from the other's N layers, against a measured 8 ± 1 (7% less), and the wall expands by 4.7 pm, against 0 ± 4, which is the miss (1.7% of the planes' spacing; Labat et al., doi:10.1021/acsnano.5b03857). That plane is lower than (11-20), as is seen. The gap there is unchanged within 0.4%, where luminescence suggests a fall of 0.55% (arXiv:1607.04036). That met its mark only barely, so small changes of a gap shouldn't be trusted. In GaN with 31% Sc, the steps between facing columns are 2% larger for the metals, and 15% smaller for N, than those imaged in a film that its authors modelled at that share (arXiv:2312.08645).", "frame": "The wall lies in the xy plane, with the domain A above it and B below, and a step moves it upwards, so that B grows. From the non-polar parent, A's cations are shifted against its anions towards +x, and B's towards −x, and at a 90° wall both towards +z as well. A row is a line of atoms along x.", "meanings": "The binding energy is how far the lowest of the wall's places lies below the defect deep in the domain that it prefers. It's about zero or negative for a defect that repels the wall. The highest climb is the largest rise from any place to a later one as the wall passes, where steps beyond those calculated are taken to have the clean barrier.", "binding_energy_eV": {"r²SCAN+rVV10": 0.015, "r²SCAN": 0.015, "PBEsol": 0.008, "LDA": 0.01, "HSE06": 0.011}, "energy_deep_in_B_less_that_deep_in_A_eV": {"r²SCAN+rVV10": 0.0, "r²SCAN": 0.0, "PBEsol": 0.0, "LDA": 0.0, "HSE06": 0.0}, "clean_wall's_barrier_eV": {"r²SCAN+rVV10": 1.251, "r²SCAN": 1.248, "PBEsol": 1.161, "LDA": 1.209, "HSE06": 1.235}, "barrier_of_the_step_through_the_defect_upwards_and_downwards_eV": {"r²SCAN+rVV10": [1.107, 1.109], "r²SCAN": [1.11, 1.112], "PBEsol": [1.019, 1.021], "LDA": [1.062, 1.063], "HSE06": [1.093, 1.095]}, "highest_climb_to_pass_the_defect_upwards_and_downwards_eV": {"r²SCAN+rVV10": [1.39, 1.374], "r²SCAN": [1.391, 1.376], "PBEsol": [1.288, 1.28], "LDA": [1.336, 1.326], "HSE06": [1.377, 1.366]}, "agreement": "Every method puts the defect's binding energy to the wall within 0.02 of zero. The methods agree on the sign of the barrier of the step through the defect, as the mean of its two directions, less the clean wall's, and span 5% of the largest value. The methods agree on the sign of the highest climb to pass the defect, in the harder direction, less the clean wall's barrier, and span 12% of the largest value.", "as_the_wall_passes": {"states": ["defect deep in A", "wall 3.6 Å below the defect", "top of band 1", "wall 2.7 Å below the defect", "top of band 2", "wall 1.7 Å below the defect", "top of band 3", "wall 0.7 Å below the defect", "top of band 4", "wall 0.3 Å above the defect", "top of band 5", "wall 1.3 Å above the defect", "top of band 6", "wall 2.3 Å above the defect", "top of band 7", "wall 3.3 Å above the defect", "defect deep in B"], "energies_eV": {"r²SCAN+rVV10": [0.0, 0.009, 1.271, -0.007, 1.267, -0.015, 1.23, 0.103, 1.21, 0.101, 1.374, 0.132, 1.282, 0.01, 1.292, 0.028, 0.0], "r²SCAN": [0.0, 0.009, 1.268, -0.007, 1.264, -0.015, 1.228, 0.107, 1.216, 0.105, 1.376, 0.135, 1.278, 0.009, 1.289, 0.027, 0.0], "PBEsol": [0.0, 0.01, 1.184, -0.001, 1.184, -0.008, 1.15, 0.1, 1.12, 0.099, 1.28, 0.125, 1.196, 0.013, 1.202, 0.026, 0.0], "LDA": [0.0, 0.011, 1.231, -0.003, 1.229, -0.01, 1.193, 0.099, 1.161, 0.097, 1.326, 0.125, 1.241, 0.012, 1.25, 0.028, 0.0], "HSE06": [0.0, 0.009, 1.257, -0.004, 1.255, -0.011, 1.221, 0.111, 1.204, 0.11, 1.366, 0.138, 1.271, 0.011, 1.276, 0.027, 0.0]}}, "in_r²SCAN+rVV10": {"clean_wall_energy_mJ_per_m2": 322, "single_domain": {"lattice_Å": {"a": 3.042, "c": 5.026}, "tensile_stress_GPa": {"a": -10.6, "c": 0.0}, "change_of_polarisation_as_the_wall_passes_by_Berry_phases_µC_per_cm2": 289.3}, "deep_in_A": {"C in place of N": {"distances_to_the_nearest_counter_ions_Å": [1.86, 1.87, 1.87, 1.9, 3.07], "Bader_charge": -3.09}, "furthest_move_of_a_host_atom": "Al, by 0.08 Å"}, "deep_in_B": {"C in place of N": {"distances_to_the_nearest_counter_ions_Å": [1.87, 1.87, 1.87, 1.89, 3.07], "Bader_charge": -3.1}, "furthest_move_of_a_host_atom": "Al, by 0.08 Å"}, "at_the_lowest_of_the_wall's_places": {"C in place of N": {"distances_to_the_nearest_counter_ions_Å": [1.85, 1.86, 1.87, 1.88, 3.09], "Bader_charge": -3.11}, "furthest_move_of_a_host_atom": "N, by 0.06 Å"}}, "from_the_last_filled_level_to_the_first_empty_one_on_the_k-mesh_deep_in_A_deep_in_B_and_at_the_lowest_place_eV": {"about": "The charged sheet bends the bands across this cell, which can narrow these by 1 eV or more, and in a squat cell its images can widen them. So they're neither the crystal's gap nor a lone defect's level.", "r²SCAN+rVV10": [4.4, 4.4, 4.43], "HSE06": [5.13, 5.12, 5.15], "with_the_walls_and_no_defect": {"r²SCAN+rVV10": 5.92, "HSE06": 6.68}}, "structure_in_r²SCAN+rVV10": {"about": "The atoms within 3.9 Å of the defect at the lowest of the wall's places, in Å from it.", "atoms": ["C 0.000 0.000 0.000", "Al 0.625 -1.720 -0.290", "Al 0.630 1.167 -1.299", "Al 0.624 0.575 1.665", "Al -1.882 0.000 -0.002", "N 0.021 2.881 -0.991", "N 0.002 -2.910 1.010", "N 0.003 2.314 2.035", "N 0.003 -0.572 3.034", "Al 3.090 0.000 0.000", "N -2.557 -1.715 -0.278", "N -2.558 1.176 -1.294", "N 2.537 0.588 1.695", "N -2.550 0.588 1.683", "N 2.561 1.171 -1.331", "N 2.566 -1.742 -0.308", "N 0.551 -2.316 -2.070", "N 0.545 0.586 -3.087", "Al -0.093 -1.122 -3.308", "Al -1.882 2.840 -0.960", "Al 0.621 3.428 0.668", "Al 0.617 -2.289 2.653", "Al -1.878 -2.861 0.991", "Al -1.884 -0.560 2.979", "Al -1.883 2.294 1.997"]}, "run_times": ["r²SCAN+rVV10 relaxation of the unit cell in our DFT code, with starts or steps proposed by the learned potential PET-MAD, and its Berry phases, 2 runs (4 atoms): 26 to 32 s each on 8 vCPUs (AMD EPYC).", "r²SCAN+rVV10 relaxations and elastic bands of a clean wall in our DFT code, with starts or steps proposed by the learned potential PET-MAD (108 atoms): 1,051 s on 8 vCPUs (AMD EPYC).", "r²SCAN+rVV10 single points in our DFT code, with a search for lower electronic states (108 atoms): 88 s on 8 vCPUs (AMD EPYC).", "r²SCAN+rVV10 relaxations and elastic bands of the clean wall in the defect's cell, in our DFT code, with starts or steps proposed by the learned potential PET-MAD (216 atoms): 2,260 s on 16 vCPUs (AMD EPYC).", "r²SCAN+rVV10 relaxations of the defect with the wall at one place, in our DFT code, with starts or steps proposed by the learned potential PET-MAD, 10 runs (216 atoms): 111 to 194 s each on 16 vCPUs (AMD EPYC, Intel Xeon).", "r²SCAN+rVV10 relaxations in our DFT code, where the defect's forms at the wall's places differed, from each other's: 7 s on 16 vCPUs (AMD EPYC).", "r²SCAN+rVV10 elastic bands of one step of the wall, in our DFT code, with starts or steps proposed by the learned potential PET-MAD, 7 runs (216 atoms): 494 to 3,350 s each on 16 vCPUs (AMD EPYC, Intel Xeon).", "r²SCAN+rVV10 single points in our DFT code, with a search for lower electronic states, 2 runs (216 atoms): 240 to 1,785 s each on 16 vCPUs (AMD EPYC, Intel Xeon).", "r²SCAN relaxation of the unit cell in our DFT code, with starts or steps proposed by the learned potential PET-MAD, and its Berry phases, 2 runs (4 atoms): 22 to 27 s each on 8 vCPUs (AMD EPYC).", "r²SCAN single points in our DFT code, with a search for lower electronic states, 2 runs (216 atoms): 301 to 578 s each on 16 vCPUs (Intel Xeon).", "PBEsol relaxation of the unit cell in our DFT code, with starts or steps proposed by the learned potential PET-MAD, and its Berry phases, 2 runs (4 atoms): 20 to 27 s each on 8 vCPUs (AMD EPYC).", "PBEsol single points in our DFT code, with a search for lower electronic states, 2 runs (216 atoms): 172 to 585 s each on 16 vCPUs (AMD EPYC, Intel Xeon).", "LDA relaxation of the unit cell in our DFT code, with starts or steps proposed by the learned potential PET-MAD, and its Berry phases, 2 runs (4 atoms): 17 to 25 s each on 8 vCPUs (AMD EPYC).", "LDA single points in our DFT code, with a search for lower electronic states, 2 runs (216 atoms): 346 to 772 s each on 16 vCPUs (AMD EPYC, Intel Xeon).", "HSE06 relaxation of the unit cell in our DFT code, with starts or steps proposed by the learned potential PET-MAD, 2 runs (4 atoms): 19 to 24 s each on 8 vCPUs (AMD EPYC).", "HSE06 single points in our DFT code, with a search for lower electronic states (216 atoms): 5,273 s on 16 vCPUs (Intel Xeon).", "HSE06 single points in our DFT code, with a search for lower electronic states (216 atoms): 181 s on one H100."]}